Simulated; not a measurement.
{"material": "amorphous Hf₀.₇B₀.₃O₁.₅₉N₀.₁₈ on GaN", "family": "amorphous insulators on GaN and silicon carbide", "design": {"channel": "GaN", "host": "Hf", "guest": "B", "share": 0.3, "nitrogen": 0.1}, "what": "one periodic stack of amorphous Hf₀.₇B₀.₃O₁.₅₉N₀.₁₈ and GaN(0001), with two interfaces", "formula": "Ga120Hf28B12H18N128O71", "method": "Quenched from the melt with the learned potential PET-MAD, and partly relaxed in r²SCAN with the channel's inner planes held. The barriers use this stack's line-up, HSE06 edges for the channel, and dielectric-dependent PBE0 edges for the vibrating glass. The channel is two mirrored halves, whose backs are capped with hydrogen and face each other across a gap.", "check_against_measurements": {"summary": "Barriers for holes were compared with 18 photoemission values from three groups, mostly of simple oxides on GaN. A change of insulator within one group's values was 0.63 eV off, against 1.03 eV for predicting no change, but among the metal oxides alone it was hardly better than predicting no change. Barriers for electrons failed the same check (1.6 eV off, no better than no change), and oxynitrides, the interface's own dipole and the other properties are unchecked.", "properties": {"barrier for holes": {"bar": "missed, with an error in a change of 0.63 eV, where 0.5 was allowed and predicting no change gives 1.03", "least_change_taken_as_resolved": "0.65 eV"}}, "failed": {"barrier for electrons": "an error in a change of 1.63 eV, against a bar of 0.50 and 1.60 for predicting no change"}}, "known_limit": "Against 12 measured cases on GaN and SiC, ten of this method's conduction edges were within about 0.8 eV, as often high as low. MgO's was about 3 eV too low, and that of an oxide of Al and Ti 1.5 eV too high. So a change in the barrier for electrons between insulators was no better than predicting none.", "caveats": ["By our own rule, a cell is partly crystallised if its cations' strongest Bragg peak is over half a perfect crystal's. Glassy ones have 0.15 to 0.4 of it, and some lie between.", "The hybrid's gaps of these glasses can miss those of real films by about 2 eV either way. Silica's is 9.9 eV against a measured 8.9 (Afanas'ev and Stesmans, 2000), and MgO's barriers on GaN are 2.3 eV for holes and 0.1 for electrons, against a measured 1.2 and 2.8 (Supardan and colleagues, 2019)."], "against_photoemission": "This very pair wasn't compared. In the check's HfO₂ on GaN, the barrier for holes is 0.31 eV above the median of 2 series of measurements (whose values span 1.3 eV). Nitrogen moves the valence edge, and this design may miss by another amount.", "quench_ps": 13.8, "partly_crystallised": false, "strongest_bragg_peak_of_the_cations": 0.26, "barriers_ev": {"electrons": 1.864, "holes": 0.691}, "r2scan_gap_at_one_k_point_ev": 2.143, "largest_force_left_ev_angstrom": 0.031, "structure_from_learned_potential": {"lattice_angstrom": [[9.567, 5.524, 0.0], [-9.567, 5.524, 0.0], [0.0, 0.0, 45.196]], "sites_fractional": [["Ga", 0.9991, 0.4974, 0.6224], ["Ga", 0.1606, 0.8455, 0.6204], ["Ga", 0.0097, 0.9954, 0.6199], ["Ga", 0.1679, 0.3371, 0.62], ["Ga", 0.3368, 0.6725, 0.6193], ["Ga", 0.3355, 0.1694, 0.6193], ["Ga", 0.4984, 0.4961, 0.6201], ["Ga", 0.6696, 0.8325, 0.6228], ["Ga", 0.4991, 0.0011, 0.619], ["Ga", 0.6671, 0.3311, 0.621], ["Ga", 0.8398, 0.6643, 0.6187], ["Ga", 0.8385, 0.1644, 0.6218], ["N", 0.1649, 0.6729, 0.6095], ["N", 0.3313, 0.0015, 0.6055], ["N", 0.1673, 0.1696, 0.6066], ["N", 0.3348, 0.503, 0.6058], ["N", 0.5066, 0.8359, 0.606], ["N", 0.5022, 0.3324, 0.6059], ["N", 0.6689, 0.6644, 0.6086], ["N", 0.8388, 0.9959, 0.6081], ["N", 0.6714, 0.1667, 0.6073], ["N", 0.8338, 0.4959, 0.6064], ["N", 0.9949, 0.8291, 0.6028], ["N", 0.0011, 0.3346, 0.6062], ["Ga", 0.1656, 0.6673, 0.5643], ["Ga", 0.3328, 0.9999, 0.5628], ["Ga", 0.1664, 0.1672, 0.5632], ["Ga", 0.3334, 0.5001, 0.563], ["Ga", 0.5015, 0.8337, 0.5632], ["Ga", 0.5006, 0.3331, 0.563], ["Ga", 0.6671, 0.6669, 0.564], ["Ga", 0.8339, 0.9991, 0.5641], ["Ga", 0.668, 0.1671, 0.5637], ["Ga", 0.8335, 0.4991, 0.5633], ["Ga", 0.9995, 0.8329, 0.5613], ["Ga", 0.9999, 0.3335, 0.5634], ["N", 0.0, 0.5, 0.5492], ["N", 0.1667, 0.8333, 0.5492], ["N", 0.0, 0.0, 0.5492], ["N", 0.1667, 0.3333, 0.5492], ["N", 0.3333, 0.6667, 0.5492], ["N", 0.3333, 0.1667, 0.5492], ["N", 0.5, 0.5, 0.5492], ["N", 0.6667, 0.8333, 0.5492], ["N", 0.5, 0.0, 0.5492], ["N", 0.6667, 0.3333, 0.5492], ["N", 0.8333, 0.6667, 0.5492], ["N", 0.8333, 0.1667, 0.5492], ["Ga", 0.0, 0.5, 0.5059], ["Ga", 0.1667, 0.8333, 0.5059], ["Ga", 0.0, 0.0, 0.5059], ["Ga", 0.1667, 0.3333, 0.5059], ["Ga", 0.3333, 0.6667, 0.5059], ["Ga", 0.3333, 0.1667, 0.5059], ["Ga", 0.5, 0.5, 0.5059], ["Ga", 0.6667, 0.8333, 0.5059], ["Ga", 0.5, 0.0, 0.5059], ["Ga", 0.6667, 0.3333, 0.5059], ["Ga", 0.8333, 0.6667, 0.5059], ["Ga", 0.8333, 0.1667, 0.5059], ["N", 0.1667, 0.6667, 0.4917], ["N", 0.3333, 1.0, 0.4917], ["N", 0.1667, 0.1667, 0.4917], ["N", 0.3333, 0.5, 0.4917], ["N", 0.5, 0.8333, 0.4917], ["N", 0.5, 0.3333, 0.4917], ["N", 0.6667, 0.6667, 0.4917], ["N", 0.8333, 1.0, 0.4917], ["N", 0.6667, 0.1667, 0.4917], ["N", 0.8333, 0.5, 0.4917], ["N", 0.0, 0.8333, 0.4917], ["N", 1.0, 0.3333, 0.4917], ["Ga", 0.1667, 0.6667, 0.4484], ["Ga", 0.3333, 1.0, 0.4484], ["Ga", 0.1667, 0.1667, 0.4484], ["Ga", 0.3333, 0.5, 0.4484], ["Ga", 0.5, 0.8333, 0.4484], ["Ga", 0.5, 0.3333, 0.4484], ["Ga", 0.6667, 0.6667, 0.4484], ["Ga", 0.8333, 1.0, 0.4484], ["Ga", 0.6667, 0.1667, 0.4484], ["Ga", 0.8333, 0.5, 0.4484], ["Ga", 0.0, 0.8333, 0.4484], ["Ga", 1.0, 0.3333, 0.4484], ["N", 0.0, 0.5, 0.4342], ["N", 0.1667, 0.8333, 0.4342], ["N", 0.0, 0.0, 0.4342], ["N", 0.1667, 0.3333, 0.4342], ["N", 0.3333, 0.6667, 0.4342], ["N", 0.3333, 0.1667, 0.4342], ["N", 0.5, 0.5, 0.4342], ["N", 0.6667, 0.8333, 0.4342], ["N", 0.5, 0.0, 0.4342], ["N", 0.6667, 0.3333, 0.4342], ["N", 0.8333, 0.6667, 0.4342], ["N", 0.8333, 0.1667, 0.4342], ["Ga", 0.0, 0.5, 0.3909], ["Ga", 0.1667, 0.8333, 0.3909], ["Ga", 0.0, 0.0, 0.3909], ["Ga", 0.1667, 0.3333, 0.3909], ["Ga", 0.3333, 0.6667, 0.3909], ["Ga", 0.3333, 0.1667, 0.3909], ["Ga", 0.5, 0.5, 0.3909], ["Ga", 0.6667, 0.8333, 0.3909], ["Ga", 0.5, 0.0, 0.3909], ["Ga", 0.6667, 0.3333, 0.3909], ["Ga", 0.8333, 0.6667, 0.3909], ["Ga", 0.8333, 0.1667, 0.3909], ["N", 0.1667, 0.6667, 0.3768], ["N", 0.3333, 1.0, 0.3768], ["N", 0.1667, 0.1667, 0.3768], ["N", 0.3333, 0.5, 0.3768], ["N", 0.5, 0.8333, 0.3768], ["N", 0.5, 0.3333, 0.3768], ["N", 0.6667, 0.6667, 0.3768], ["N", 0.8333, 1.0, 0.3768], ["N", 0.6667, 0.1667, 0.3768], ["N", 0.8333, 0.5, 0.3768], ["N", 0.0, 0.8333, 0.3768], ["N", 1.0, 0.3333, 0.3768], ["H", 0.3333, 1.0, 0.3542], ["H", 0.1667, 0.1667, 0.3542], ["H", 0.3333, 0.5, 0.3542], ["H", 0.5, 0.8333, 0.3542], ["H", 0.6667, 0.6667, 0.3542], ["H", 0.6667, 0.1667, 0.3542], ["H", 0.8333, 0.5, 0.3542], ["H", 0.0, 0.8333, 0.3542], ["H", 1.0, 0.3333, 0.3542], ["Ga", 0.0021, 0.5053, 0.0006], ["Ga", 0.1686, 0.8366, 0.9992], ["Ga", 0.9972, 0.0033, 0.0022], ["Ga", 0.1641, 0.3362, 0.0001], ["Ga", 0.3323, 0.6675, 0.9981], ["Ga", 0.3302, 0.1706, 0.0007], ["Ga", 0.4985, 0.5073, 0.9995], ["Ga", 0.6685, 0.8375, 1.0], ["Ga", 0.4958, 0.0037, 0.0009], ["Ga", 0.6617, 0.3347, 0.0015], ["Ga", 0.8342, 0.6722, 0.9983], ["Ga", 0.8326, 0.1732, 0.0017], ["N", 0.168, 0.6694, 0.0142], ["N", 0.3322, 0.0046, 0.0147], ["N", 0.1642, 0.1707, 0.0149], ["N", 0.33, 0.5014, 0.0143], ["N", 0.4992, 0.8362, 0.0129], ["N", 0.4978, 0.3398, 0.0141], ["N", 0.6676, 0.671, 0.0138], ["N", 0.831, 0.0049, 0.0152], ["N", 0.6627, 0.1685, 0.0152], ["N", 0.8324, 0.5037, 0.013], ["N", 0.0016, 0.8364, 0.0138], ["N", 0.9998, 0.3377, 0.0146], ["Ga", 0.1675, 0.6672, 0.0571], ["Ga", 0.333, 0.0003, 0.0576], ["Ga", 0.1667, 0.1676, 0.0577], ["Ga", 0.333, 0.5003, 0.0572], ["Ga", 0.4997, 0.8332, 0.0568], ["Ga", 0.4995, 0.3345, 0.0574], ["Ga", 0.6671, 0.6671, 0.057], ["Ga", 0.8328, 0.0004, 0.058], ["Ga", 0.6659, 0.1665, 0.058], ["Ga", 0.8336, 0.501, 0.057], ["Ga", 0.0006, 0.8332, 0.0571], ["Ga", 0.0005, 0.334, 0.0577], ["N", 0.0, 0.5, 0.0716], ["N", 0.1667, 0.8333, 0.0716], ["N", 0.0, 0.0, 0.0716], ["N", 0.1667, 0.3333, 0.0716], ["N", 0.3333, 0.6667, 0.0716], ["N", 0.3333, 0.1667, 0.0716], ["N", 0.5, 0.5, 0.0716], ["N", 0.6667, 0.8333, 0.0716], ["N", 0.5, 0.0, 0.0716], ["N", 0.6667, 0.3333, 0.0716], ["N", 0.8333, 0.6667, 0.0716], ["N", 0.8333, 0.1667, 0.0716], ["Ga", 0.0, 0.5, 0.1149], ["Ga", 0.1667, 0.8333, 0.1149], ["Ga", 0.0, 0.0, 0.1149], ["Ga", 0.1667, 0.3333, 0.1149], ["Ga", 0.3333, 0.6667, 0.1149], ["Ga", 0.3333, 0.1667, 0.1149], ["Ga", 0.5, 0.5, 0.1149], ["Ga", 0.6667, 0.8333, 0.1149], ["Ga", 0.5, 0.0, 0.1149], ["Ga", 0.6667, 0.3333, 0.1149], ["Ga", 0.8333, 0.6667, 0.1149], ["Ga", 0.8333, 0.1667, 0.1149], ["N", 0.1667, 0.6667, 0.1291], ["N", 0.3333, 1.0, 0.1291], ["N", 0.1667, 0.1667, 0.1291], ["N", 0.3333, 0.5, 0.1291], ["N", 0.5, 0.8333, 0.1291], ["N", 0.5, 0.3333, 0.1291], ["N", 0.6667, 0.6667, 0.1291], ["N", 0.8333, 1.0, 0.1291], ["N", 0.6667, 0.1667, 0.1291], ["N", 0.8333, 0.5, 0.1291], ["N", 0.0, 0.8333, 0.1291], ["N", 1.0, 0.3333, 0.1291], ["Ga", 0.1667, 0.6667, 0.1724], ["Ga", 0.3333, 1.0, 0.1724], ["Ga", 0.1667, 0.1667, 0.1724], ["Ga", 0.3333, 0.5, 0.1724], ["Ga", 0.5, 0.8333, 0.1724], ["Ga", 0.5, 0.3333, 0.1724], ["Ga", 0.6667, 0.6667, 0.1724], ["Ga", 0.8333, 1.0, 0.1724], ["Ga", 0.6667, 0.1667, 0.1724], ["Ga", 0.8333, 0.5, 0.1724], ["Ga", 0.0, 0.8333, 0.1724], ["Ga", 1.0, 0.3333, 0.1724], ["N", 0.0, 0.5, 0.1866], ["N", 0.1667, 0.8333, 0.1866], ["N", 0.0, 0.0, 0.1866], ["N", 0.1667, 0.3333, 0.1866], ["N", 0.3333, 0.6667, 0.1866], ["N", 0.3333, 0.1667, 0.1866], ["N", 0.5, 0.5, 0.1866], ["N", 0.6667, 0.8333, 0.1866], ["N", 0.5, 0.0, 0.1866], ["N", 0.6667, 0.3333, 0.1866], ["N", 0.8333, 0.6667, 0.1866], ["N", 0.8333, 0.1667, 0.1866], ["Ga", 0.0, 0.5, 0.2299], ["Ga", 0.1667, 0.8333, 0.2299], ["Ga", 0.0, 0.0, 0.2299], ["Ga", 0.1667, 0.3333, 0.2299], ["Ga", 0.3333, 0.6667, 0.2299], ["Ga", 0.3333, 0.1667, 0.2299], ["Ga", 0.5, 0.5, 0.2299], ["Ga", 0.6667, 0.8333, 0.2299], ["Ga", 0.5, 0.0, 0.2299], ["Ga", 0.6667, 0.3333, 0.2299], ["Ga", 0.8333, 0.6667, 0.2299], ["Ga", 0.8333, 0.1667, 0.2299], ["N", 0.1667, 0.6667, 0.244], ["N", 0.3333, 1.0, 0.244], ["N", 0.1667, 0.1667, 0.244], ["N", 0.3333, 0.5, 0.244], ["N", 0.5, 0.8333, 0.244], ["N", 0.5, 0.3333, 0.244], ["N", 0.6667, 0.6667, 0.244], ["N", 0.8333, 1.0, 0.244], ["N", 0.6667, 0.1667, 0.244], ["N", 0.8333, 0.5, 0.244], ["N", 0.0, 0.8333, 0.244], ["N", 1.0, 0.3333, 0.244], ["H", 0.3333, 1.0, 0.2666], ["H", 0.1667, 0.1667, 0.2666], ["H", 0.3333, 0.5, 0.2666], ["H", 0.5, 0.8333, 0.2666], ["H", 0.6667, 0.6667, 0.2666], ["H", 0.6667, 0.1667, 0.2666], ["H", 0.8333, 0.5, 0.2666], ["H", 0.0, 0.8333, 0.2666], ["H", 1.0, 0.3333, 0.2666], ["B", 0.4939, 0.2628, 0.782], ["O", 0.1706, 0.8452, 0.8599], ["Hf", 0.9747, 0.2956, 0.8033], ["Hf", 0.9936, 0.9333, 0.8026], ["O", 0.6169, 0.8074, 0.8335], ["O", 0.4716, 0.9881, 0.6582], ["B", 0.9858, 0.8164, 0.6718], ["B", 0.6567, 0.4429, 0.8938], ["Hf", 0.7675, 0.3261, 0.7544], ["O", 0.5274, 0.3988, 0.777], ["O", 0.1619, 0.3164, 0.7889], ["O", 0.7056, 0.04, 0.8532], ["O", 0.3468, 0.8024, 0.7146], ["N", 0.5766, 0.8862, 0.7628], ["O", 0.9964, 0.8005, 0.7528], ["O", 0.9903, 0.0183, 0.9614], ["Hf", 0.0194, 0.011, 0.7288], ["O", 0.1599, 0.8853, 0.8084], ["O", 0.6881, 0.5638, 0.6913], ["O", 0.4926, 0.5406, 0.9595], ["O", 0.9206, 0.6866, 0.6578], ["O", 0.3666, 0.3781, 0.7149], ["O", 0.3715, 0.1882, 0.7981], ["O", 0.0909, 0.6557, 0.8241], ["O", 0.782, 0.4742, 0.9048], ["O", 0.449, 0.1545, 0.7093], ["Hf", 0.0249, 0.6477, 0.7827], ["O", 0.0759, 0.0217, 0.845], ["Hf", 0.6769, 0.0248, 0.938], ["O", 0.0116, 0.1749, 0.8692], ["O", 0.8726, 0.1601, 0.6611], ["Hf", 0.4956, 0.8704, 0.6856], ["O", 0.6878, 0.1893, 0.9106], ["Hf", 0.1894, 0.0084, 0.8831], ["O", 0.1887, 0.4815, 0.7146], ["Hf", 0.3217, 0.8209, 0.9303], ["Hf", 0.4723, 0.1763, 0.9347], ["O", 0.321, 0.1672, 0.6604], ["Hf", 0.6997, 0.6018, 0.7893], ["O", 0.6901, 0.6849, 0.7502], ["Hf", 0.638, 0.855, 0.8793], ["O", 0.5659, 0.2014, 0.7727], ["O", 0.7999, 0.0231, 0.9059], ["B", 0.6692, 0.9506, 0.7371], ["N", 0.3208, 0.1728, 0.9591], ["B", 0.5399, 0.6634, 0.8375], ["O", 0.1902, 0.6593, 0.9075], ["O", 0.8399, 0.6985, 0.9582], ["O", 0.2023, 0.8298, 0.9602], ["B", 0.207, 0.0569, 0.6738], ["N", 0.3361, 0.6484, 0.956], ["O", 0.6736, 0.3788, 0.7222], ["B", 0.4031, 0.5694, 0.9455], ["B", 0.0095, 0.1005, 0.8463], ["B", 0.3208, 0.0718, 0.7205], ["N", 0.5373, 0.5728, 0.8157], ["Hf", 0.349, 0.9775, 0.7862], ["O", 0.2482, 0.7578, 0.7731], ["Hf", 0.8495, 0.8455, 0.9339], ["O", 0.8151, 0.1929, 0.9613], ["O", 0.345, 0.0068, 0.9077], ["N", 0.1963, 0.0513, 0.7052], ["O", 0.8956, 0.7182, 0.8066], ["O", 0.8032, 0.4989, 0.7764], ["B", 0.1398, 0.7877, 0.8333], ["Hf", 0.5124, 0.3387, 0.6916], ["Hf", 0.2198, 0.3659, 0.7428], ["O", 0.3052, 0.0098, 0.7471], ["O", 0.5305, 0.347, 0.9089], ["Hf", 0.8479, 0.2052, 0.8773], ["O", 0.6201, 0.4889, 0.8696], ["Hf", 0.6635, 0.9796, 0.8064], ["O", 0.9671, 0.4579, 0.663], ["O", 0.7014, 0.8734, 0.959], ["O", 0.6669, 0.8272, 0.6645], ["Hf", 0.8301, 0.4848, 0.6904], ["O", 0.9709, 0.3542, 0.9088], ["N", 0.7877, 0.9221, 0.7341], ["O", 0.1501, 0.3262, 0.9577], ["O", 0.0021, 0.494, 0.9589], ["O", 0.2616, 0.2117, 0.8983], ["N", 0.0957, 0.9395, 0.6556], ["O", 0.5171, 0.872, 0.9098], ["O", 0.9931, 0.4455, 0.7752], ["Hf", 0.1584, 0.1641, 0.9387], ["O", 0.3463, 0.502, 0.9174], ["Hf", 0.8214, 0.368, 0.9353], ["O", 0.6469, 0.3173, 0.9603], ["Hf", 0.9936, 0.3074, 0.6874], ["O", 0.0822, 0.0592, 0.7696], ["O", 0.316, 0.3484, 0.846], ["Hf", 0.3635, 0.3878, 0.8045], ["O", 0.7921, 0.1726, 0.7829], ["O", 0.461, 0.4595, 0.6601], ["O", 0.4889, 0.9733, 0.8124], ["O", 0.9098, 0.3245, 0.8408], ["O", 0.4814, 0.6331, 0.8656], ["B", 0.9695, 0.7458, 0.7248], ["Hf", 0.702, 0.7409, 0.7008], ["O", 0.9379, 0.0855, 0.8195], ["Hf", 0.3437, 0.518, 0.6835], ["O", 0.8738, 0.3438, 0.7157], ["Hf", 0.42, 0.4272, 0.8827], ["O", 0.4983, 0.6837, 0.7103], ["O", 0.0474, 0.9578, 0.9124], ["O", 0.6614, 0.3484, 0.6617], ["O", 0.6429, 0.0094, 0.7137], ["O", 0.9694, 0.6259, 0.7199], ["O", 0.356, 0.535, 0.7662], ["O", 0.735, 0.767, 0.8979], ["N", 0.9361, 0.8213, 0.7015], ["O", 0.0445, 0.2028, 0.7204], ["B", 0.7458, 0.8241, 0.7585], ["O", 0.7843, 0.8563, 0.7878], ["Hf", 0.3851, 0.7229, 0.7498], ["Hf", 0.15, 0.4942, 0.9303], ["O", 0.3656, 0.6809, 0.6596], ["O", 0.4978, 0.0144, 0.9578], ["O", 0.1703, 0.3676, 0.6608]]}, "structure_after_r2scan": {"lattice_angstrom": [[9.567, 5.524, 0.0], [-9.567, 5.524, 0.0], [0.0, 0.0, 45.196]], "sites_fractional": [["Ga", 0.9977, 0.4959, 0.6228], ["Ga", 0.1604, 0.8444, 0.6208], ["Ga", 0.0083, 0.9938, 0.6202], ["Ga", 0.1666, 0.3358, 0.6201], ["Ga", 0.3364, 0.6713, 0.6195], ["Ga", 0.3346, 0.1679, 0.6197], ["Ga", 0.4977, 0.4947, 0.6203], ["Ga", 0.6688, 0.8311, 0.6231], ["Ga", 0.4985, 0.0001, 0.6191], ["Ga", 0.6664, 0.3304, 0.6213], ["Ga", 0.839, 0.6633, 0.6189], ["Ga", 0.8377, 0.1631, 0.622], ["N", 0.1642, 0.6715, 0.6096], ["N", 0.3305, 0.0005, 0.6056], ["N", 0.1663, 0.1679, 0.6068], ["N", 0.334, 0.5016, 0.6059], ["N", 0.5062, 0.8349, 0.6061], ["N", 0.5011, 0.331, 0.606], ["N", 0.6681, 0.6632, 0.6085], ["N", 0.8378, 0.9947, 0.6081], ["N", 0.6709, 0.1661, 0.6074], ["N", 0.8332, 0.4952, 0.6066], ["N", 0.9948, 0.8281, 0.6029], ["N", 0.0001, 0.3336, 0.6063], ["Ga", 0.1655, 0.6673, 0.5645], ["Ga", 0.3326, 0.9998, 0.5629], ["Ga", 0.1663, 0.167, 0.5634], ["Ga", 0.3333, 0.5, 0.5631], ["Ga", 0.5016, 0.8337, 0.5633], ["Ga", 0.5005, 0.333, 0.5632], ["Ga", 0.667, 0.6668, 0.5641], ["Ga", 0.8338, 0.999, 0.5643], ["Ga", 0.668, 0.1672, 0.5639], ["Ga", 0.8335, 0.499, 0.5635], ["Ga", 0.9994, 0.8328, 0.5615], ["Ga", 0.9997, 0.3335, 0.5636], ["N", 0.0, 0.5, 0.5492], ["N", 0.1667, 0.8333, 0.5492], ["N", 0.0, 0.0, 0.5492], ["N", 0.1667, 0.3333, 0.5492], ["N", 0.3333, 0.6667, 0.5492], ["N", 0.3333, 0.1667, 0.5492], ["N", 0.5, 0.5, 0.5492], ["N", 0.6667, 0.8333, 0.5492], ["N", 0.5, 0.0, 0.5492], ["N", 0.6667, 0.3333, 0.5492], ["N", 0.8333, 0.6667, 0.5492], ["N", 0.8333, 0.1667, 0.5492], ["Ga", 0.0, 0.5, 0.5059], ["Ga", 0.1667, 0.8333, 0.5059], ["Ga", 0.0, 0.0, 0.5059], ["Ga", 0.1667, 0.3333, 0.5059], ["Ga", 0.3333, 0.6667, 0.5059], ["Ga", 0.3333, 0.1667, 0.5059], ["Ga", 0.5, 0.5, 0.5059], ["Ga", 0.6667, 0.8333, 0.5059], ["Ga", 0.5, 0.0, 0.5059], ["Ga", 0.6667, 0.3333, 0.5059], ["Ga", 0.8333, 0.6667, 0.5059], ["Ga", 0.8333, 0.1667, 0.5059], ["N", 0.1667, 0.6667, 0.4917], ["N", 0.3333, 1.0, 0.4917], ["N", 0.1667, 0.1667, 0.4917], ["N", 0.3333, 0.5, 0.4917], ["N", 0.5, 0.8333, 0.4917], ["N", 0.5, 0.3333, 0.4917], ["N", 0.6667, 0.6667, 0.4917], ["N", 0.8333, 1.0, 0.4917], ["N", 0.6667, 0.1667, 0.4917], ["N", 0.8333, 0.5, 0.4917], ["N", 0.0, 0.8333, 0.4917], ["N", 1.0, 0.3333, 0.4917], ["Ga", 0.1667, 0.6667, 0.4484], ["Ga", 0.3333, 1.0, 0.4484], ["Ga", 0.1667, 0.1667, 0.4484], ["Ga", 0.3333, 0.5, 0.4484], ["Ga", 0.5, 0.8333, 0.4484], ["Ga", 0.5, 0.3333, 0.4484], ["Ga", 0.6667, 0.6667, 0.4484], ["Ga", 0.8333, 1.0, 0.4484], ["Ga", 0.6667, 0.1667, 0.4484], ["Ga", 0.8333, 0.5, 0.4484], ["Ga", 0.0, 0.8333, 0.4484], ["Ga", 1.0, 0.3333, 0.4484], ["N", 0.0, 0.5, 0.4342], ["N", 0.1667, 0.8333, 0.4342], ["N", 0.0, 0.0, 0.4342], ["N", 0.1667, 0.3333, 0.4342], ["N", 0.3333, 0.6667, 0.4342], ["N", 0.3333, 0.1667, 0.4342], ["N", 0.5, 0.5, 0.4342], ["N", 0.6667, 0.8333, 0.4342], ["N", 0.5, 0.0, 0.4342], ["N", 0.6667, 0.3333, 0.4342], ["N", 0.8333, 0.6667, 0.4342], ["N", 0.8333, 0.1667, 0.4342], ["Ga", 0.0, 0.5, 0.3909], ["Ga", 0.1667, 0.8333, 0.3909], ["Ga", 0.0, 0.0, 0.3909], ["Ga", 0.1667, 0.3333, 0.3909], ["Ga", 0.3333, 0.6667, 0.3909], ["Ga", 0.3333, 0.1667, 0.3909], ["Ga", 0.5, 0.5, 0.3909], ["Ga", 0.6667, 0.8333, 0.3909], ["Ga", 0.5, 0.0, 0.3909], ["Ga", 0.6667, 0.3333, 0.3909], ["Ga", 0.8333, 0.6667, 0.3909], ["Ga", 0.8333, 0.1667, 0.3909], ["N", 0.1667, 0.6667, 0.3768], ["N", 0.3333, 1.0, 0.3768], ["N", 0.1667, 0.1667, 0.3768], ["N", 0.3333, 0.5, 0.3768], ["N", 0.5, 0.8333, 0.3768], ["N", 0.5, 0.3333, 0.3768], ["N", 0.6667, 0.6667, 0.3768], ["N", 0.8333, 1.0, 0.3768], ["N", 0.6667, 0.1667, 0.3768], ["N", 0.8333, 0.5, 0.3768], ["N", 0.0, 0.8333, 0.3768], ["N", 1.0, 0.3333, 0.3768], ["H", 0.3333, 1.0, 0.3542], ["H", 0.1667, 0.1667, 0.3542], ["H", 0.3333, 0.5, 0.3542], ["H", 0.5, 0.8333, 0.3542], ["H", 0.6667, 0.6667, 0.3542], ["H", 0.6667, 0.1667, 0.3542], ["H", 0.8333, 0.5, 0.3542], ["H", 0.0, 0.8333, 0.3542], ["H", 1.0, 0.3333, 0.3542], ["Ga", 0.0028, 0.5026, 0.0004], ["Ga", 0.1698, 0.8338, 0.9991], ["Ga", 0.998, 0.0008, 0.002], ["Ga", 0.1647, 0.3329, 0.0001], ["Ga", 0.3328, 0.6639, 0.998], ["Ga", 0.3312, 0.1677, 0.0007], ["Ga", 0.4994, 0.505, 0.9996], ["Ga", 0.6696, 0.8351, 0.0002], ["Ga", 0.4971, 0.0012, 0.0008], ["Ga", 0.6623, 0.3321, 0.0012], ["Ga", 0.835, 0.6702, 0.9984], ["Ga", 0.8331, 0.1703, 0.0017], ["N", 0.1687, 0.6664, 0.0142], ["N", 0.3334, 0.0019, 0.0148], ["N", 0.1651, 0.1681, 0.0149], ["N", 0.3307, 0.4984, 0.0144], ["N", 0.4999, 0.8337, 0.0129], ["N", 0.499, 0.3378, 0.014], ["N", 0.6685, 0.669, 0.014], ["N", 0.8324, 0.0029, 0.0152], ["N", 0.6635, 0.1665, 0.0152], ["N", 0.8331, 0.5012, 0.0128], ["N", 0.0029, 0.8345, 0.0138], ["N", 0.0005, 0.3353, 0.0146], ["Ga", 0.1675, 0.6668, 0.057], ["Ga", 0.3331, 1.0, 0.0575], ["Ga", 0.1667, 0.1673, 0.0577], ["Ga", 0.3328, 0.4999, 0.0572], ["Ga", 0.4997, 0.833, 0.0568], ["Ga", 0.4997, 0.3343, 0.0573], ["Ga", 0.6671, 0.6669, 0.0571], ["Ga", 0.833, 0.0003, 0.0579], ["Ga", 0.6659, 0.1663, 0.0579], ["Ga", 0.8336, 0.5007, 0.0568], ["Ga", 0.0007, 0.8331, 0.057], ["Ga", 0.0007, 0.3338, 0.0576], ["N", 0.0, 0.5, 0.0716], ["N", 0.1667, 0.8333, 0.0716], ["N", 0.0, 0.0, 0.0716], ["N", 0.1667, 0.3333, 0.0716], ["N", 0.3333, 0.6667, 0.0716], ["N", 0.3333, 0.1667, 0.0716], ["N", 0.5, 0.5, 0.0716], ["N", 0.6667, 0.8333, 0.0716], ["N", 0.5, 0.0, 0.0716], ["N", 0.6667, 0.3333, 0.0716], ["N", 0.8333, 0.6667, 0.0716], ["N", 0.8333, 0.1667, 0.0716], ["Ga", 0.0, 0.5, 0.1149], ["Ga", 0.1667, 0.8333, 0.1149], ["Ga", 0.0, 0.0, 0.1149], ["Ga", 0.1667, 0.3333, 0.1149], ["Ga", 0.3333, 0.6667, 0.1149], ["Ga", 0.3333, 0.1667, 0.1149], ["Ga", 0.5, 0.5, 0.1149], ["Ga", 0.6667, 0.8333, 0.1149], ["Ga", 0.5, 0.0, 0.1149], ["Ga", 0.6667, 0.3333, 0.1149], ["Ga", 0.8333, 0.6667, 0.1149], ["Ga", 0.8333, 0.1667, 0.1149], ["N", 0.1667, 0.6667, 0.1291], ["N", 0.3333, 1.0, 0.1291], ["N", 0.1667, 0.1667, 0.1291], ["N", 0.3333, 0.5, 0.1291], ["N", 0.5, 0.8333, 0.1291], ["N", 0.5, 0.3333, 0.1291], ["N", 0.6667, 0.6667, 0.1291], ["N", 0.8333, 1.0, 0.1291], ["N", 0.6667, 0.1667, 0.1291], ["N", 0.8333, 0.5, 0.1291], ["N", 0.0, 0.8333, 0.1291], ["N", 1.0, 0.3333, 0.1291], ["Ga", 0.1667, 0.6667, 0.1724], ["Ga", 0.3333, 1.0, 0.1724], ["Ga", 0.1667, 0.1667, 0.1724], ["Ga", 0.3333, 0.5, 0.1724], ["Ga", 0.5, 0.8333, 0.1724], ["Ga", 0.5, 0.3333, 0.1724], ["Ga", 0.6667, 0.6667, 0.1724], ["Ga", 0.8333, 1.0, 0.1724], ["Ga", 0.6667, 0.1667, 0.1724], ["Ga", 0.8333, 0.5, 0.1724], ["Ga", 0.0, 0.8333, 0.1724], ["Ga", 1.0, 0.3333, 0.1724], ["N", 0.0, 0.5, 0.1866], ["N", 0.1667, 0.8333, 0.1866], ["N", 0.0, 0.0, 0.1866], ["N", 0.1667, 0.3333, 0.1866], ["N", 0.3333, 0.6667, 0.1866], ["N", 0.3333, 0.1667, 0.1866], ["N", 0.5, 0.5, 0.1866], ["N", 0.6667, 0.8333, 0.1866], ["N", 0.5, 0.0, 0.1866], ["N", 0.6667, 0.3333, 0.1866], ["N", 0.8333, 0.6667, 0.1866], ["N", 0.8333, 0.1667, 0.1866], ["Ga", 0.0, 0.5, 0.2299], ["Ga", 0.1667, 0.8333, 0.2299], ["Ga", 0.0, 0.0, 0.2299], ["Ga", 0.1667, 0.3333, 0.2299], ["Ga", 0.3333, 0.6667, 0.2299], ["Ga", 0.3333, 0.1667, 0.2299], ["Ga", 0.5, 0.5, 0.2299], ["Ga", 0.6667, 0.8333, 0.2299], ["Ga", 0.5, 0.0, 0.2299], ["Ga", 0.6667, 0.3333, 0.2299], ["Ga", 0.8333, 0.6667, 0.2299], ["Ga", 0.8333, 0.1667, 0.2299], ["N", 0.1667, 0.6667, 0.244], ["N", 0.3333, 1.0, 0.244], ["N", 0.1667, 0.1667, 0.244], ["N", 0.3333, 0.5, 0.244], ["N", 0.5, 0.8333, 0.244], ["N", 0.5, 0.3333, 0.244], ["N", 0.6667, 0.6667, 0.244], ["N", 0.8333, 1.0, 0.244], ["N", 0.6667, 0.1667, 0.244], ["N", 0.8333, 0.5, 0.244], ["N", 0.0, 0.8333, 0.244], ["N", 1.0, 0.3333, 0.244], ["H", 0.3333, 1.0, 0.2666], ["H", 0.1667, 0.1667, 0.2666], ["H", 0.3333, 0.5, 0.2666], ["H", 0.5, 0.8333, 0.2666], ["H", 0.6667, 0.6667, 0.2666], ["H", 0.6667, 0.1667, 0.2666], ["H", 0.8333, 0.5, 0.2666], ["H", 0.0, 0.8333, 0.2666], ["H", 1.0, 0.3333, 0.2666], ["B", 0.4916, 0.2506, 0.7821], ["O", 0.1758, 0.8385, 0.8593], ["Hf", 0.9737, 0.2865, 0.8035], ["Hf", 0.993, 0.9256, 0.8023], ["O", 0.6006, 0.7947, 0.8332], ["O", 0.4706, 0.9868, 0.6581], ["B", 0.9815, 0.813, 0.6723], ["B", 0.6605, 0.4353, 0.8932], ["Hf", 0.7651, 0.3169, 0.7546], ["O", 0.5257, 0.3877, 0.7779], ["O", 0.1644, 0.3147, 0.7895], ["O", 0.7083, 0.0294, 0.8535], ["O", 0.3431, 0.8, 0.7136], ["N", 0.5644, 0.8835, 0.7632], ["O", 0.9901, 0.798, 0.7536], ["O", 0.9918, 0.0128, 0.9612], ["Hf", 0.0146, 0.0093, 0.7295], ["O", 0.1588, 0.8775, 0.8078], ["O", 0.6842, 0.559, 0.6932], ["O", 0.4922, 0.5328, 0.9596], ["O", 0.9139, 0.6836, 0.6583], ["O", 0.3642, 0.3737, 0.7148], ["O", 0.3704, 0.1757, 0.7986], ["O", 0.0877, 0.6477, 0.8236], ["O", 0.7853, 0.4652, 0.9042], ["O", 0.4431, 0.1483, 0.7097], ["Hf", 0.0198, 0.6394, 0.7823], ["O", 0.0768, 0.0109, 0.8452], ["Hf", 0.676, 0.0158, 0.9378], ["O", 0.0142, 0.1622, 0.8706], ["O", 0.8714, 0.1585, 0.6613], ["Hf", 0.4942, 0.869, 0.6856], ["O", 0.6893, 0.1799, 0.9104], ["Hf", 0.1898, 0.9984, 0.8829], ["O", 0.1882, 0.4781, 0.7144], ["Hf", 0.321, 0.8122, 0.9301], ["Hf", 0.471, 0.1677, 0.9342], ["O", 0.3198, 0.164, 0.6607], ["Hf", 0.6953, 0.5919, 0.7896], ["O", 0.6883, 0.6792, 0.7508], ["Hf", 0.6342, 0.8424, 0.8792], ["O", 0.5632, 0.1896, 0.7723], ["O", 0.7995, 0.0108, 0.9062], ["B", 0.6623, 0.9458, 0.738], ["N", 0.3204, 0.1638, 0.9592], ["B", 0.5305, 0.6509, 0.8372], ["O", 0.1881, 0.6504, 0.9077], ["O", 0.8406, 0.695, 0.9584], ["O", 0.2037, 0.8227, 0.9604], ["B", 0.2044, 0.0548, 0.6743], ["N", 0.3357, 0.6406, 0.9561], ["O", 0.6701, 0.3692, 0.7222], ["B", 0.4022, 0.5614, 0.9457], ["B", 0.0135, 0.0925, 0.8468], ["B", 0.3141, 0.0685, 0.7209], ["N", 0.5295, 0.5607, 0.8155], ["Hf", 0.3489, 0.9656, 0.7851], ["O", 0.2426, 0.7489, 0.7724], ["Hf", 0.8497, 0.8398, 0.9334], ["O", 0.8136, 0.1838, 0.9614], ["O", 0.3455, 0.9965, 0.9077], ["N", 0.191, 0.0515, 0.7055], ["O", 0.8915, 0.7092, 0.8065], ["O", 0.7991, 0.4897, 0.7761], ["B", 0.1402, 0.7807, 0.8327], ["Hf", 0.5092, 0.3332, 0.6922], ["Hf", 0.219, 0.3628, 0.743], ["O", 0.296, 0.0054, 0.7474], ["O", 0.5343, 0.3382, 0.9083], ["Hf", 0.8506, 0.1942, 0.8774], ["O", 0.6229, 0.4822, 0.8693], ["Hf", 0.6553, 0.9709, 0.8069], ["O", 0.9659, 0.4573, 0.6632], ["O", 0.7019, 0.8673, 0.9593], ["O", 0.6664, 0.8239, 0.6648], ["Hf", 0.8278, 0.4818, 0.6912], ["O", 0.9717, 0.3431, 0.9092], ["N", 0.7802, 0.9158, 0.7354], ["O", 0.1523, 0.3187, 0.958], ["O", 0.0023, 0.4856, 0.9589], ["O", 0.2666, 0.2011, 0.8989], ["N", 0.0936, 0.9359, 0.6561], ["O", 0.5163, 0.8614, 0.91], ["O", 0.9895, 0.4367, 0.7755], ["Hf", 0.1595, 0.1568, 0.9385], ["O", 0.3449, 0.4913, 0.9177], ["Hf", 0.8214, 0.3588, 0.9352], ["O", 0.647, 0.3094, 0.9601], ["Hf", 0.993, 0.306, 0.6877], ["O", 0.0793, 0.0567, 0.77], ["O", 0.3174, 0.3316, 0.8469], ["Hf", 0.3602, 0.3707, 0.8055], ["O", 0.7896, 0.1639, 0.7838], ["O", 0.4613, 0.4578, 0.6602], ["O", 0.4848, 0.9703, 0.8143], ["O", 0.9153, 0.3155, 0.8415], ["O", 0.4773, 0.6198, 0.8659], ["B", 0.9647, 0.7434, 0.7255], ["Hf", 0.6983, 0.7366, 0.7016], ["O", 0.9446, 0.0821, 0.82], ["Hf", 0.3426, 0.5145, 0.6834], ["O", 0.8747, 0.3429, 0.7159], ["Hf", 0.4225, 0.4179, 0.8831], ["O", 0.495, 0.6805, 0.7103], ["O", 0.0477, 0.9465, 0.9123], ["O", 0.6607, 0.3486, 0.6618], ["O", 0.6385, 0.0053, 0.7143], ["O", 0.967, 0.6242, 0.7208], ["O", 0.3536, 0.5317, 0.7649], ["O", 0.7301, 0.7547, 0.8982], ["N", 0.9336, 0.8189, 0.7021], ["O", 0.0392, 0.2002, 0.7207], ["B", 0.7454, 0.818, 0.7593], ["O", 0.7799, 0.8508, 0.7887], ["Hf", 0.3792, 0.716, 0.7486], ["Hf", 0.1493, 0.485, 0.9299], ["O", 0.3657, 0.6778, 0.6596], ["O", 0.4987, 0.0081, 0.9579], ["O", 0.1692, 0.3653, 0.6607]]}, "definitions": "The barrier for holes is the channel's valence edge less the insulator's, and that for electrons is the insulator's conduction edge less the channel's. By our own rule, the glass's valence edge passes over one filled level for every 20 anions, which in oxides usually puts it 0.2 to 0.7 eV under the highest, and with nitrogen can put it further. Its conduction edge passes over up to as many empty levels that are spread over fewer than ten atoms.", "run_times": ["r²SCAN and HSE06 on the channel's crystal (4 atoms): 11 s on 16 vCPUs (Intel Xeon).", "melt, quench and vibrations of the glass with PET-MAD, 6 runs (110 atoms): 1,158 to 2,225 s each on 4 vCPUs (AMD EPYC, Intel Xeon).", "r²SCAN relaxation of the glass in the DFT code, 6 runs (110 atoms): 190 to 702 s each on 16 vCPUs (AMD EPYC, Intel Xeon).", "levels of the glass in the DFT code, once with HSE06 and twice with dielectric-dependent PBE0, 6 runs (110 atoms): 440 to 835 s each on 16 vCPUs (AMD EPYC, Intel Xeon).", "melt and quench of the insulator on the channel with PET-MAD, 10 runs (287 atoms): 635 to 1,714 s each on 16 vCPUs (AMD EPYC, Intel Xeon).", "r²SCAN relaxation of the stack in the DFT code, 10 runs (377 atoms): 452 to 825 s each on 16 vCPUs (AMD EPYC, Intel Xeon)."]}